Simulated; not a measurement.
{"formula": "LaMnCoGe2", "space_group": "I-4m2", "property": "surface energy and work function", "of": {"face": "(1 0 1)", "terminations": ["Ge, with Co at 0.48 Å beneath it as cut", "Ge, with Mn at 0.48 Å beneath it as cut"]}, "method": {"name": "r²SCAN on a slab", "program": "dft", "known_error": "In our r²SCAN tests on four faces of Fe and Ni, work functions were 0.25 to 1.0 eV too low, and Fe's mean surface energy matched measurement; other magnets' are untested."}, "notes": ["The surface stress is rough: in our test on one face of a metal, it went from 0.8 to 1.9 N/m with the mesh and the thickness.", "The moments are sizes, for each element's outermost atoms, however deep those lie. Each is within a sphere whose radius is about 0.4 of its atom's shortest bond, so a change in that bond at the face changes the value by that alone.", "The cut breaks 16.8 La–Ge (3.23 Å), 8.4 Mn–Co (2.95 Å), 4.2 Co–Ge (2.47 Å), 4.2 Ge–Ge (2.66 Å), 4.2 La–Co (3.37 Å), 4.2 La–Mn (3.37 Å) and 4.2 Mn–Ge (2.47 Å) bonds per nm², for the two new faces together.", "The slab's two sides differ, so its energy and stress are their means, and any pair of numbers is in the order of the terminations.", "The slab is bare and stoichiometric. A learned potential (PET-OMat) chose its cut and starting positions, from which r²SCAN relaxed it, with its middle held. A reconstruction may have been missed, and no other thickness was tried.", "The remaining notes are on the crystal's structure and ground state.", "r²SCAN puts the magnetic metals Cr, Fe and Co too low in energy beside many of their compounds, so one that has been made can seem unstable, most of all where that element is among its competing phases.", "r²SCAN can give a metal moments that are too large, or that the real one lacks, and can choose the wrong order."], "caution": "Some of these results are doubtful; see the notes after them.", "values": {"mean_surface_energy_J_per_m2": 1.4, "work_function_eV": [4.58, 4.61], "mean_tensile_surface_stress_averaged_over_directions_N_per_m": 0.6, "outer_atoms_move_out_from_slab_middle_A": [{"Ge": 0.04}, {"Ge": -0.09}], "moment_within_spheres_of_topmost_atoms_μB": [{"Co": 1.4, "Mn": 3.42}, {"Co": 1.48, "Mn": 3.75}], "their_moment_within_spheres_in_the_crystal_μB": [{"Co": 1.47, "Mn": 3.54}, {"Co": 1.47, "Mn": 3.54}]}, "structure": {"cell": {"a": 4.168, "c": 10.612}, "sites": [["La", "2a", 0, 0, 0], ["Mn", "2c", 0, 0.5, 0.25], ["Co", "2d", 0, 0.5, 0.75], ["Ge", "4e", 0, 0, 0.3745]], "relaxed_in": "r²SCAN", "starting_structure": "a calculated one from the Open Quantum Materials Database", "slab": {"atoms": 30, "thickness_A": 11.6, "surface_cell": {"a": 4.17, "b": 11.4, "gamma": 90.0}}}, "ground_state": {"method": "r²SCAN", "program": "dft", "energy_above_hull_meV_per_atom": 15, "magnetic_order": "antiferromagnetic"}, "notes_on_the_results": {"notes": ["The slab was started in the crystal's magnetic order, and no other was tried, but the spins of some Co atoms near a face turned over.", "Another cut of this face gives 1.45 J/m², as the mean of its two sides."]}, "run_times": {"this_property": ["The learned potential PET-OMat, first guess at the structure, which DFT may not use (10 atoms): 10 s on 4 vCPUs (AMD EPYC).", "The learned potential PET-OMat, screening and relaxations of candidate slabs, 3 runs (at most 96 atoms): from 30 s (1 face) to 2.9 min (13 faces) on 16 vCPUs, summing to 4.4 min.", "r²SCAN relaxation in a fixed cell, 5 runs (spin-polarised, cell with vacuum): from 29 s (10 atoms, 81 k-points, 4 steps) to 5.7 min (30 atoms, 36 k-points, 5 steps) on 16 vCPUs, summing to 15 min.", "r²SCAN relaxation in a fixed cell (80 atoms, 15 k-points, spin-polarised, cell with vacuum, 6 steps): 31 min on 32 vCPUs (Intel Xeon).", "r²SCAN single point, 10 runs (spin-polarised): from 28 s (10 atoms, 169 k-points, cell with vacuum) to 8.4 min (40 atoms, 52 k-points, cell with vacuum) on 16 vCPUs, summing to 23 min.", "r²SCAN single point (80 atoms, 28 k-points, spin-polarised, cell with vacuum): 26 min on 32 vCPUs (Intel Xeon).", "Together these used 42 vCPU-hours.", "These runs were for 6 cuts of its faces together."]}}